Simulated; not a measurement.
{"formula": "Fe3Ge", "space_group": "P6_3/mmc", "property": "magnetic ground state among collinear orders", "method": {"name": "r²SCAN", "program": "dft", "known_error": "On metals of V to Ni other than oxides and halides in our tests, it told rightly whether a magnet has a net moment or is an antiferromagnet in 82 of 96, made strong magnets' net moments 14% too large on average, and gave moments to 13 of 22 that have no magnetic order."}, "notes": ["The moments are spins alone, and a site's is that within a sphere whose radius is about 0.4 of its atom's shortest bond.", "Moments that are too large can reverse the polarisation's sign, as they do in iron.", "A real form can lie above another if it is made at high pressure or temperature. DFT can also misrank two forms, as r²SCAN puts rutile above anatase, and hcp Co above bcc.", "r²SCAN puts the magnetic metals Cr, Fe and Co too low in energy beside many of their compounds, so one that has been made can seem unstable, most of all where that element is among its competing phases.", "In our tests r²SCAN made most magnetic metals' net moments too large, a few by over half. A weak moment can be several times too large, and even a large one may not be real."], "caution": "Some of these results are doubtful; see the notes after them.", "structure": {"cell": {"a": 5.175, "c": 4.231}, "sites": [["Fe", "6h", 0.8392, 0.6784, 0.25], ["Ge", "2c", "1/3", "2/3", 0.25]], "relaxed_in": "r²SCAN", "starting_structure": "a measured one from the Crystallography Open Database"}, "values": {"magnetic_order": "ferromagnetic", "kind_of_order_is_decided_in_this_method": true, "net_moment_μB_per_formula_unit": 7.64, "magnetisation_T": 1.81, "site_moments_μB": {"Fe": 2.67, "Ge": -0.13}, "spin_polarisation_at_fermi_level_percent": -25, "list_of_orders": [{"order": "parallel spins", "energy_meV_per_magnetic_atom": 0}, {"order": "spins opposed in none of the Fe–Fe pairs at 2.50 Å, none at 2.56 Å and 2/3 at 2.68 Å", "energy_meV_per_magnetic_atom": 73}, {"order": "spins opposed in none of the Fe–Fe pairs at 2.50 Å, half at 2.56 Å and none at 2.68 Å", "energy_meV_per_magnetic_atom": 105}, {"order": "spins opposed in 2/3 of the Fe–Fe pairs at 2.50 Å, 1/3 at 2.56 Å and none at 2.68 Å", "energy_meV_per_magnetic_atom": 198}]}, "measured": ["The measured magnetic order is ferromagnetic, by magnetisation and Mössbauer measurements (Drijver et al., Journal of Physics F: Metal Physics, 1976).", "The measured net moment is 6.55 ± 0.09 μB per formula unit, at 5 K, by vibrating-sample magnetometry, on a polycrystal (Mahat et al., Journal of Alloys and Compounds, 2020).", "Another published value of the net moment is 6 μB per formula unit, by magnetisation measurements (Drijver et al., Journal of Physics F: Metal Physics, 1976).", "A real order can be non-collinear, or repeat over a longer distance than any of the few arrangements that are calculated.", "A measured moment includes the orbital part, which a calculation without spin–orbit coupling leaves out.", "Measured: net moment 1.64 μB/atom (give or take 0.09, at 5 K, by vibrating-sample magnetometry, on a polycrystal).", "Measured: ordered moment 2 μB (hexagonal kagome, Mn3Sn type, for Fe).", "Measured: saturation moment per atom 1.65 μB (Ni3Sn type (D019), extrapolated to 0 K).", "Measured: saturation moment per atom 1.637 μB (hexagonal DO19, 5 K, VSM magnetometry)."], "ground_state": {"method": "r²SCAN", "program": "dft", "energy_above_hull_meV_per_atom": 37}, "notes_on_the_results": {"notes": ["By their coarse meshes of k-points, the list's energies can be several meV off.", "The polarisation is averaged over about 0.1 eV, and is negative since it favours the minority spin.", "The crystal lies 37 meV per atom above another structure of this formula, one from the Materials Project in space group Pm-3m.", "This is the lowest state found from 11 collinear starts. The list's distances and energies, per Fe, are from rougher runs with fewer k-points, on the structure relaxed from parallel spins. With the two compared states relaxed and with the full k-points, the best other state lies 66 meV per Fe higher. The list leaves out further states, from +211 up."]}}